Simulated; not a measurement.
{"material": "amorphous SiO₂/largely crystalline HfO₂ with an oxide layer of 75% Dy and 25% Na", "family": "dipole layers between amorphous silica and largely crystalline hafnia", "design": {"dopant": "Na", "codopant": "Dy", "share": 75}, "added_cations_1e14_per_cm2": {"Dy": 5.44, "Na": 1.81}, "method": "Learned potentials made this structure. NEP89 quenched the two films, and PET-MAD relaxed them, and then, with every mass set to 25 u, melted the middle of the stack at 5000 K, held it at 3200 K for 4.5 ps, cooled it to 1400 K in 9 ps and then to 100 K, and relaxed it. r²SCAN in our DFT code at 500 eV (PAW, Γ point, dipole correction) then relaxed it for up to 12 steps, towards 0.12 eV/Å. Atoms tagged 0 stayed where the potentials put them, and those tagged 2 moved as one body. The undoped stacks' and crystalline oxides' values were calculated beforehand in our DFT code, with the same PAW files. A threshold shift is the vacuum step of a blank, which is the same stack with a layer of HfO₂, less this stack's. The learned potential is poor for open 4f shells, so it melted Y in place of Dy, and only the DFT relaxation tells the two apart. There Dy is trivalent, with its 4f electrons held in the core, so their levels are left out of the gap.", "check_against_measurements": "This method missed its check: for six elements, differences between mean shifts were 0.32 V off, where 0.25 was allowed and predicting no change gives 0.44. That supports a large change's direction, and not its size. The other quantities are unchecked. Measured with Dy alone, in other stacks: about −0.25 V from a 1 nm cap, of which an unknown share reached the interface (Van Elshocht et al., Journal of Vacuum Science and Technology B 27, 209, 2009). No measured shift was compared for Na.", "limits": "There is no silicon channel, gate metal or fixed charge, and the layer was put at the interface by hand. The potentials have no explicit long-range electrostatics. PET-MAD's energies favour large dipoles more than r²SCAN's do, so it probably exaggerates differences between layers. The slab's free faces can set its gap. The melt's height is fixed by an assumed volume for each oxide, which the added thickness mostly repeats.", "note": "This is one small glass. Its step scatters from glass to glass by 0.6 to 1.2 V, depending on the layer, so only the mean of many is a prediction. A state's shares are as our DFT code divides it among the atoms, and another division would give other shares.", "caution": "Some of these results are doubtful; see the notes after them.", "zero_of_the_shifts": "The blank only adds HfO₂ to HfO₂, which should shift nothing, yet its vacuum step lies 0.26 ± 0.05 V from that of the stack with no layer, for an unknown cause. So the zero of these shifts is unsure by about that much, and those from the blank were mostly more negative than the measured ones.", "threshold_shift_of_all_cells_V": {"mean": -0.84, "standard_error": 0.089, "cells": 127, "mean_from_the_stack_with_no_layer": -0.579}, "r2SCAN": {"vacuum_step_hafnia_less_silica_eV": -1.586, "slab_gap_eV": 4.004, "highest_filled_state_shares": {"O": 0.96, "Si": 0.0, "Hf": 0.03, "Dy": 0.01, "Na": 0.0}, "lowest_empty_state_shares": {"O": 0.4, "Si": 0.0, "Hf": 0.59, "Dy": 0.0, "Na": 0.0}, "threshold_shift_V": -0.007, "largest_force_left_eV_per_angstrom": 1.947, "dopants": {"Dy": {"effective_coordination_number": 5.13, "oxygen_bond_angstrom": 2.251, "share_of_its_oxygens_on_Si": 0.32, "share_of_its_oxygens_on_Hf": 0.68}, "Na": {"effective_coordination_number": 3.55, "oxygen_bond_angstrom": 2.361, "share_of_its_oxygens_on_Si": 0.62, "share_of_its_oxygens_on_Hf": 0.38}}, "Si_O_Si_bridges": 43, "oxygens_on_one_Si": 10, "O_O_bonds": 0}, "structure_from_the_learned_potentials": {"cell_angstrom": [10.5, 10.5, 29.0], "elements": "O O O Si O Si O Si O O O Si Si O Si O Si O O Si O O O Si Si O O O Si Si O Si O Si O Si O Si O Si O O Si O Si O O O O Si O O O O O O O O O O Si O Si O Si O O O O O Si O O O O O Hf O Hf Hf Hf Hf O O O O Hf O O Hf O O Hf O O Hf O O Hf O O O Hf O O O O Hf O Hf Hf O O O Hf O Hf O Hf O Hf O O Hf O O O O O O O O O O Hf Hf O Hf O Hf O O Hf O O O Dy O O Dy O O Dy Dy Na Na O O Dy O O Dy", "tags": "000101100101110000010110110111000110101010011011010010101100001101010001111121112211212122222212221121112121221222111212111222212112112122122112111111111111111111", "positions_angstrom": [[5.747, 2.725, 7.784], [1.735, 3.892, 5.816], [0.318, 4.396, 7.962], [6.495, 2.803, 9.239], [6.294, 5.914, 7.644], [3.773, 5.979, 12.402], [1.814, 3.723, 9.943], [0.259, 4.372, 6.335], [9.318, 0.576, 5.554], [7.38, 5.49, 12.571], [5.131, 6.697, 5.548], [1.543, 8.345, 12.298], [0.816, 4.9, 9.416], [1.023, 2.839, 12.329], [8.843, 1.992, 6.214], [10.344, 5.91, 5.932], [7.461, 5.685, 8.746], [9.013, 8.357, 6.194], [1.593, 8.544, 7.918], [6.362, 9.569, 11.242], [6.5, 4.325, 5.593], [5.818, 9.088, 9.783], [1.823, 9.852, 12.674], [5.953, 2.95, 6.195], [1.809, 7.868, 9.417], [6.581, 8.147, 12.074], [3.918, 0.04, 8.781], [10.15, 5.148, 10.494], [0.494, 6.6, 14.484], [4.372, 9.0, 9.073], [9.634, 3.344, 5.724], [9.035, 6.769, 6.396], [1.346, 0.962, 8.586], [2.278, 3.301, 11.432], [2.992, 4.618, 12.044], [6.416, 5.857, 6.015], [0.874, 8.244, 10.724], [2.049, 9.017, 6.435], [7.363, 1.484, 9.547], [10.226, 0.905, 8.617], [7.296, 6.524, 10.129], [4.352, 7.884, 7.887], [3.193, 3.701, 6.544], [1.674, 6.282, 9.187], [6.565, 6.523, 11.625], [0.735, 9.336, 5.578], [3.227, 8.378, 10.021], [5.009, 6.164, 11.355], [9.304, 1.963, 7.783], [4.869, 1.874, 11.766], [8.743, 6.346, 7.968], [9.842, 10.011, 7.89], [9.728, 6.868, 15.517], [4.4, 3.028, 5.631], [7.876, 10.181, 11.291], [3.531, 5.275, 7.025], [5.504, 2.824, 10.553], [2.776, 7.256, 12.395], [7.236, 1.981, 5.879], [2.794, 10.474, 6.543], [9.833, 9.723, 6.29], [7.792, 6.409, 5.44], [8.346, 1.207, 10.831], [8.304, 2.363, 11.933], [3.943, 6.858, 6.651], [9.827, 0.989, 10.178], [7.516, 4.09, 9.063], [0.406, 7.778, 13.33], [2.828, 7.73, 5.838], [3.059, 2.506, 7.666], [2.815, 0.906, 7.896], [5.38, 0.288, 11.74], [2.185, 8.046, 19.885], [2.094, 2.488, 19.662], [8.594, 4.029, 15.372], [5.466, 4.234, 15.884], [0.387, 5.661, 23.129], [5.68, 2.967, 19.896], [8.847, 1.981, 16.02], [0.15, 1.638, 19.333], [2.138, 8.325, 22.024], [7.386, 5.661, 23.129], [4.26, 2.66, 17.756], [1.934, 6.617, 15.308], [7.387, 6.914, 21.546], [2.601, 3.701, 15.704], [9.136, 8.324, 22.027], [5.544, 8.129, 19.889], [7.384, 4.19, 21.741], [5.633, 3.074, 22.031], [0.385, 9.44, 21.742], [9.135, 4.513, 23.556], [7.388, 0.409, 23.135], [7.384, 1.663, 21.554], [5.078, 2.435, 13.273], [0.386, 0.408, 23.136], [5.641, 9.762, 23.557], [2.136, 4.511, 23.559], [3.541, 5.351, 15.581], [0.648, 0.002, 18.342], [7.389, 9.442, 21.738], [7.326, 8.532, 18.031], [7.194, 7.006, 19.381], [8.912, 0.349, 19.502], [5.631, 1.706, 23.508], [8.752, 0.051, 16.681], [2.134, 6.954, 23.497], [0.606, 6.856, 19.376], [5.636, 6.956, 23.499], [3.885, 5.661, 23.127], [4.067, 1.587, 19.435], [3.883, 4.188, 21.739], [9.134, 9.76, 23.56], [9.138, 1.704, 23.508], [9.13, 5.409, 16.662], [9.151, 7.772, 19.803], [5.397, 9.427, 18.062], [2.134, 1.701, 23.51], [9.334, 9.402, 18.15], [5.634, 4.516, 23.553], [3.812, 6.716, 19.303], [0.069, 5.336, 18.013], [3.543, 10.463, 18.511], [2.134, 3.071, 22.034], [0.386, 6.913, 21.544], [3.886, 6.914, 21.544], [2.139, 9.759, 23.554], [5.433, 10.288, 16.329], [9.138, 6.954, 23.501], [0.369, 8.078, 17.781], [3.848, 5.347, 17.598], [0.386, 1.661, 21.552], [10.457, 2.592, 17.569], [5.614, 5.637, 19.424], [9.134, 3.073, 22.033], [5.746, 4.184, 17.946], [3.883, 1.662, 21.552], [5.639, 8.325, 22.025], [7.306, 2.83, 17.76], [3.888, 0.408, 23.135], [3.891, 9.441, 21.741], [9.116, 2.891, 19.982], [7.44, 1.786, 19.457], [0.386, 4.188, 21.742], [7.516, 5.713, 17.779], [2.671, 0.527, 15.557], [1.445, 1.127, 13.813], [7.04, 1.867, 15.104], [0.242, 5.194, 13.787], [4.596, 1.672, 15.701], [10.041, 1.522, 14.589], [5.886, 0.461, 19.316], [9.684, 4.108, 12.336], [2.182, 9.46, 17.174], [9.233, 7.723, 10.635], [7.271, 10.004, 15.022], [2.161, 5.517, 19.482], [3.259, 1.985, 11.482], [6.646, 3.802, 14.104], [4.492, 5.74, 13.837], [3.948, 8.006, 17.701], [1.881, 3.928, 17.863]]}, "structure_after_r2SCAN": {"cell_angstrom": [10.5, 10.5, 29.0], "elements": "O O O Si O Si O Si O O O Si Si O Si O Si O O Si O O O Si Si O O O Si Si O Si O Si O Si O Si O Si O O Si O Si O O O O Si O O O O O O O O O O Si O Si O Si O O O O O Si O O O O O Hf O Hf Hf Hf Hf O O O O Hf O O Hf O O Hf O O Hf O O Hf O O O Hf O O O O Hf O Hf Hf O O O Hf O Hf O Hf O Hf O O Hf O O O O O O O O O O Hf Hf O Hf O Hf O O Hf O O O Dy O O Dy O O Dy Dy Na Na O O Dy O O Dy", "tags": "000101100101110000010110110111000110101010011011010010101100001101010001111121112211212122222212221121112121221222111212111222212112112122122112111111111111111111", "positions_angstrom": [[5.747, 2.725, 7.784], [1.735, 3.892, 5.816], [0.318, 4.396, 7.962], [6.524, 2.797, 9.207], [6.294, 5.914, 7.644], [3.736, 6.042, 12.154], [1.893, 3.708, 9.782], [0.259, 4.372, 6.335], [9.318, 0.576, 5.554], [7.182, 5.569, 12.525], [5.131, 6.697, 5.548], [1.404, 8.276, 12.108], [0.791, 4.852, 9.44], [1.319, 2.948, 12.29], [8.843, 1.992, 6.214], [10.344, 5.91, 5.932], [7.461, 5.685, 8.746], [9.013, 8.357, 6.194], [1.593, 8.544, 7.918], [6.378, 9.566, 11.149], [6.5, 4.325, 5.593], [5.813, 9.05, 9.724], [1.839, 9.723, 12.52], [5.953, 2.95, 6.195], [1.741, 7.852, 9.378], [6.58, 8.203, 12.064], [3.918, 0.04, 8.781], [10.22, 4.886, 10.643], [0.372, 6.845, 14.426], [4.336, 8.989, 9.068], [9.634, 3.344, 5.724], [9.035, 6.769, 6.396], [1.346, 0.962, 8.586], [2.454, 3.3, 11.214], [3.325, 4.529, 11.764], [6.416, 5.857, 6.015], [0.717, 8.262, 10.585], [2.049, 9.017, 6.435], [7.352, 1.437, 9.449], [10.226, 0.905, 8.617], [7.312, 6.555, 10.104], [4.352, 7.884, 7.887], [3.193, 3.701, 6.544], [1.6, 6.268, 9.205], [6.48, 6.604, 11.535], [0.735, 9.336, 5.578], [3.152, 8.397, 9.998], [4.932, 6.396, 11.111], [9.304, 1.963, 7.783], [4.81, 1.772, 11.578], [8.743, 6.346, 7.968], [9.842, 10.011, 7.89], [9.516, 7.09, 15.354], [4.4, 3.028, 5.631], [7.853, 10.225, 11.281], [3.531, 5.275, 7.025], [5.565, 2.814, 10.541], [2.492, 7.063, 12.13], [7.236, 1.981, 5.879], [2.794, 10.474, 6.543], [9.833, 9.723, 6.29], [7.792, 6.409, 5.44], [8.31, 1.221, 10.758], [8.212, 2.439, 11.78], [3.943, 6.858, 6.651], [9.828, 1.027, 10.183], [7.516, 4.09, 9.063], [0.187, 7.776, 13.103], [2.828, 7.73, 5.838], [3.059, 2.506, 7.666], [2.815, 0.906, 7.896], [5.336, 0.221, 11.629], [2.228, 7.736, 19.272], [2.094, 2.139, 19.0], [8.527, 3.804, 14.725], [5.446, 4.286, 15.412], [0.381, 5.333, 22.494], [5.665, 2.622, 19.266], [8.744, 1.735, 15.465], [0.146, 1.294, 18.656], [2.132, 7.997, 21.389], [7.38, 5.333, 22.494], [4.298, 2.315, 17.095], [1.883, 7.049, 15.052], [7.382, 6.586, 20.91], [2.43, 4.134, 15.23], [9.13, 7.996, 21.392], [5.523, 7.816, 19.243], [7.379, 3.862, 21.106], [5.628, 2.746, 21.396], [0.38, 9.112, 21.106], [9.129, 4.185, 22.921], [7.382, 0.081, 22.5], [7.378, 1.335, 20.918], [4.836, 2.316, 13.093], [0.381, 0.08, 22.5], [5.635, 9.434, 22.922], [2.131, 4.183, 22.924], [3.578, 5.62, 15.392], [0.642, -0.272, 17.585], [7.383, 9.114, 21.103], [7.335, 8.221, 17.38], [7.218, 6.706, 18.755], [8.88, 0.016, 18.697], [5.626, 1.378, 22.873], [8.849, -0.231, 15.864], [2.129, 6.626, 22.862], [0.59, 6.579, 18.787], [5.63, 6.628, 22.864], [3.879, 5.333, 22.492], [4.053, 1.242, 18.761], [3.877, 3.86, 21.104], [9.128, 9.432, 22.924], [9.132, 1.376, 22.873], [9.108, 5.238, 15.995], [9.148, 7.474, 19.16], [5.401, 9.041, 17.43], [2.128, 1.373, 22.875], [9.352, 9.059, 17.341], [5.628, 4.188, 22.918], [3.809, 6.363, 18.787], [0.016, 5.133, 17.357], [3.583, 10.032, 17.926], [2.128, 2.743, 21.399], [0.38, 6.585, 20.909], [3.881, 6.586, 20.909], [2.133, 9.431, 22.92], [5.463, 9.827, 15.668], [9.133, 6.626, 22.866], [0.483, 7.84, 17.27], [3.855, 4.922, 17.3], [0.38, 1.333, 20.917], [10.395, 2.313, 16.955], [5.672, 5.328, 18.926], [9.128, 2.745, 21.398], [5.765, 3.93, 17.406], [3.878, 1.334, 20.917], [5.633, 7.997, 21.39], [7.304, 2.478, 17.112], [3.883, 0.08, 22.5], [3.885, 9.113, 21.106], [9.107, 2.549, 19.349], [7.439, 1.45, 18.834], [0.38, 3.86, 21.107], [7.525, 5.377, 17.222], [2.701, 0.427, 15.146], [1.51, 1.067, 13.493], [6.993, 1.61, 14.539], [0.118, 5.348, 14.01], [4.767, 1.279, 15.185], [10.059, 1.72, 13.983], [5.9, 0.14, 18.583], [9.843, 3.726, 12.664], [2.22, 9.123, 16.515], [9.395, 6.971, 11.136], [7.298, 9.493, 14.368], [2.078, 5.208, 18.945], [3.257, 1.87, 11.11], [6.543, 3.704, 13.629], [4.407, 6.038, 13.607], [3.984, 7.495, 16.972], [1.794, 3.704, 17.274]]}, "notes_on_the_results": {"known_limit": "Where our DFT code holds a lanthanide's 4f shell in the core, it uses pslibrary's PAW files with an added f projector. That projector was set by agreement with VASP, so a repeat in VASP isn't wholly independent. "}, "run_times": ["melt and quench of 2 cells with the learned potential PET-MAD, 64 runs (162 atoms): 2,286 to 7,151 s each on 4 vCPUs (AMD EPYC, Intel Xeon).", "r²SCAN relaxation in our DFT code, 127 runs (162 atoms): 120 to 1,140 s each on 16 vCPUs (AMD EPYC, Intel Xeon).", "HSE06 single point in our DFT code, 4 runs (162 atoms): 818 to 1,476 s each on 16 vCPUs (Intel Xeon)."]}